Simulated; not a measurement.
{"formula": "Sr8PdGe2", "space_group": "C2/m", "property": "plasma frequency and Fermi velocity", "method": {"name": "r²SCAN", "program": "The DFT code and BoltzTraP2 26.3.1", "known_error": "In our tests on 28 metals, its plasma frequencies missed the measured ones by 13% in the median and were mostly too high, most of all in the magnets Fe and FeSn, at 1.7 and 2.6 times the measured."}, "notes": ["BoltzTraP2 interpolated the bands from 403 irreducible k-points. The sums over the Fermi surface are at 300 K, without spin–orbit coupling. The plasma frequency is Drude's, unscreened. All electrons are taken to have one mean free path λ, which isn't calculated. Correlations that make electrons heavier are left out."], "structure": {"cell": {"a": 20.654, "b": 5.348, "c": 7.519, "beta": 102.97}, "sites": [["Sr", "4i", 0.0886, 0, 0.4156], ["Sr", "4i", 0.1642, 0, 0.9565], ["Sr", "4i", 0.2862, 0, 0.6767], ["Sr", "4i", 0.458, 0, 0.1901], ["Pd", "2a", 0, 0, 0], ["Ge", "4i", 0.3042, 0, 0.27]], "relaxed_in": "r²SCAN", "starting_structure": "a calculated one from the Alexandria database"}, "values": {"plasma_frequency_eV": 1.52, "rms_fermi_velocity_1e5_m_per_s": 2.7, "resistivity_times_mean_free_path_1e-16_ohm_m2": 63.6, "lowest_plasma_frequency_eV": 1.28, "highest_plasma_frequency_eV": 1.71, "resistivity_times_mean_free_path_along_best_axis_1e-16_ohm_m2": 53.5, "resistivity_times_mean_free_path_along_worst_axis_1e-16_ohm_m2": 84.3}, "ground_state": {"method": "r²SCAN", "program": "dft", "energy_above_hull_meV_per_atom": 107, "magnetic_order": "none"}, "notes_on_the_results": {"notes": ["The plasma frequency is 1.71 eV at 4° from the normal to the ab plane, 1.52 along b and 1.28 at 4° from a, with a root mean square of 1.52. On their own k-mesh, these sums have 0.44 states per eV and atom at the Fermi level.", "The resistivity times λ is 53.5 × 10⁻¹⁶ Ω m² at 11° from the normal to the ab plane, 60.2 along b and 84.3 at 11° from a, with a harmonic mean of 63.6."]}, "run_times": {"this_property": ["r²SCAN single point with band energies, 5 runs (11 atoms, 120 k-points): from 10 s (bands at 58 k-points) to 32 s (bands at 320 k-points) on 16 vCPUs, summing to 2.0 min.", "BoltzTraP2, band interpolation and Boltzmann transport, 3 runs (11 atoms, 5 bands): from 4 s (58 irreducible k-points) to 5 s (403 irreducible k-points) on 4 vCPUs (AMD EPYC), summing to 14 s.", "Together these used 33 vCPU-minutes."]}}